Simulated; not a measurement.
{"formula": "Pd5Cu2Au", "space_group": "Immm", "property": "electric field gradients and quadrupole couplings", "method": {"name": "r²SCAN", "program": "our DFT code", "known_error": "These runs use's own PAW data, which differ from the ground state's."}, "notes": ["The gradients are for atoms at rest. Vzz is the tensor's principal value of largest size. A coupling is the size of eQVzz/h, for the isotope's tabulated quadrupole moment Q (Stone, IAEA, INDC(NDS)-0833, 2021). A site's number counts its element's sites in the structure's order.", "Spin–orbit coupling is left out, which can move the gradients at and beside Au. In our tests it moved some heavy elements' by next to nothing, and Bi's in Bi₂Se₃ by over half."], "caution": "Some of these results are doubtful; see the notes after them.", "values": {"sites": {"Pd1": {"Vzz_1e21_V_per_m2": 2.07, "asymmetry": 0.52, "isotope": "105Pd", "quadrupole_coupling_size_MHz": 33.0, "highest_NQR_line_MHz": 9.46}, "Pd2": {"Vzz_1e21_V_per_m2": -2.69, "asymmetry": 0.39, "isotope": "105Pd", "quadrupole_coupling_size_MHz": 42.9, "highest_NQR_line_MHz": 12.5}, "Cu": {"Vzz_1e21_V_per_m2": -1.69, "asymmetry": 0.66, "isotope": "63Cu", "quadrupole_coupling_size_MHz": 8.99, "highest_NQR_line_MHz": 4.81}, "Au": {"Vzz_1e21_V_per_m2": -7.98, "asymmetry": 0.73, "Vzz_axis": "along a (towards a neighbouring Au)", "isotope": "197Au", "quadrupole_coupling_size_MHz": 105, "highest_NQR_line_MHz": 57.2}}}, "structure": {"cell": {"a": 2.709, "b": 8.454, "c": 10.183}, "sites": [["Pd", "2a", 0, 0, 0], ["Pd", "8l", 0, 0.2662, 0.367], ["Cu", "4i", 0, 0, 0.2533], ["Au", "2d", 0.5, 0, 0.5]], "relaxed_in": "r²SCAN", "starting_structure": "a calculated one from the Alexandria database"}, "ground_state": {"method": "r²SCAN", "program": "our DFT code", "energy_above_hull_meV_per_atom": 62, "magnetic_order": "none"}, "notes_on_the_results": {"notes": ["By Löwdin's projections in our DFT code, Au's d orbitals hold 9.76 electrons, and dxy + dx²−y² − (dxz + dyz)/2 − dz² is +0.03, with z along the axis of Vzz. These counts move charge from anions to cations, so they compare only between sites with like neighbours, and to about 0.03 electron. A positive imbalance makes Vzz more positive, but uneven p orbitals, which aren't counted, often outweigh it.", "The gradient at Pd1 and Pd2 is what is left of large parts that cancel. In our repeats of gradients over 0.3 × 10²¹ V/m² that passed our other checks, our DFT code's and VASP's sizes differed by over a quarter at 3 of 36 sites of Pd.", "The gradient at Au is less sure than the known error says. Those of linear gold(I) were 11 to 38% too small, and those of square-planar gold(III) up to 1.9 mm/s off, most of all where the measured one is near zero.", "At Pd1, Pd2 and Cu, a coarser mesh of k-points may change the gradient by up to a quarter, or by 0.04 × 10²¹ V/m² where it is small."]}, "run_times": {"this_property": ["Our DFT code, r²SCAN single point with electric field gradients (8 atoms, 3,456 k-points): 84 s on 4 vCPUs (Intel Xeon).", "Our DFT code, r²SCAN single point with electric field gradients on a coarser k-mesh as a check (8 atoms, 1,536 k-points): 56 s on 4 vCPUs (Intel Xeon).", "Our DFT code, r²SCAN single point (8 atoms, 864 k-points): 37 s on 4 vCPUs (Intel Xeon).", "Together these used 12 vCPU-minutes."]}}